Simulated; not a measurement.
{"formula": "NiF2", "space_group": "P4_2/mnm", "property": "a calculation that gave no result", "of": {"calculation": "a search for hops in a learned potential", "settings": {"ion": "F", "by": "interstitial"}}, "method": {"name": "a search for hops in a learned potential, for the crystal as relaxed in r²SCAN+U (U = 2.4 eV on Ni)", "program": "UPET 0.3.1, and the DFT code"}, "notes": ["The remaining notes are on the crystal's structure and ground state.", "In our tests on five chlorides and bromides, the gap in r²SCAN with a U was up to 1.5 eV too narrow. We have tested no fluoride, whose gap may be several eV too narrow.", "r²SCAN+U can choose the wrong magnetic order, or give one to a crystal that really has none."], "structure": {"cell": {"a": 4.663, "c": 3.073}, "sites": [["Ni", "2a", 0, 0, 0], ["F", "4f", 0.303, 0.303, 0]], "relaxed_in": "r²SCAN+U (U = 2.4 eV on Ni)", "starting_structure": "a measured one from the Crystallography Open Database"}, "ground_state": {"method": "r²SCAN+U", "program": "dft", "energy_above_hull_meV_per_atom": 0, "magnetic_order": "antiferromagnetic"}, "notes_on_the_results": {"notes": ["No barrier is given for interstitial F, since the learned potential PET-OMat lets the extra F bond to another, as a neutral atom would and an ion wouldn't, so it may have missed the ion's own hops. So DFT had no sound path to calculate. The search ran in the learned potential PET-OMat, in a supercell of 48 atoms that repeats every 9.0 Å, with the crystal's lattice held. The interstitial and its saddles were then relaxed again in a cell of 288 atoms (15.4 Å), whose energies are given. The potential has no notion of charge. The interstitial can rest in several forms. Form A is a pair of F atoms 2.03 Å apart that share one F site. Form B, which is as low, is at (0.05, 0.43, 0.00), with 1 Ni at 2.02 Å and 2 F at 1.99 to 2.23 Å. Energies are counted from the interstitial's lowest form. The interstitial's lowest hops are one from form B to form B, of 0.83 Å, with its saddle at 0.04 eV in the smaller cell; one from form A to form B, of 1.02 Å, at 0.05 eV in the smaller cell; one from form A to form B, in which 2 atoms move together, by 1.25 and 1.02 Å, at 0.05 eV in the smaller cell; one from form B to form B, of 1.57 Å, at 0.12 eV in the smaller cell. A saddle that is given only for the smaller cell couldn't be followed into the larger. Of 10 candidate hops, 6 were followed to a saddle, and 2 of those proved to be several hops in a row. The search dropped 4 of the 10 beforehand, for lying over about 5 eV halfway or for sliding to another resting place. As the potential relaxes them, without DFT, the hops that it followed to a saddle cross the crystal along ⟨110⟩ at 0.05 eV. That figure doesn't count as a value. Every barrier, place, length and energy here, but the perfect crystal's, comes from structures that the learned potential relaxed and DFT didn't. In the supercell the potential has 0.05 eV for the saddle that limits its own easiest path, and on the same structures, with no atom moved, a second potential, MACE-MPA-0, has 0.07 eV."]}, "run_times": {"this_calculation": ["The learned potential PET-OMat, relaxations and nudged elastic bands for an interstitial's hops, then single points of the smaller cell in MACE-MPA-0 (49 atoms, at least 6 paths, minima and saddles relaxed again with 289 atoms): 5.1 min on 16 vCPUs (AMD EPYC)."]}}